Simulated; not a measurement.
{"formula": "TiV3Mo4", "space_group": "P4/mmm", "property": "Bader charges", "method": {"name": "r²SCAN, with Bader's analysis of the density", "program": "our DFT code", "known_error": "In our tests on over 100 crystals, our DFT code's and VASP's mean charges of an element differed by 0.01 e in the median, and by about 0.3 e at most, in perchlorates, where our DFT code's match a calculation with all the electrons."}, "notes": ["A Bader charge is not an oxidation state: in a salt it's usually smaller, and in an alloy it also counts how the atoms share the space.", "Our own script averages the atoms' charges, and gives any maximum of the density on a bond between two like atoms of a non-metal or metalloid to those atoms.", "Electrons between the atoms, as in an electride, count as an atom's unless the density has a maximum there."], "values": {"mean_charges_e": {"Ti": 1.09, "V": 0.62, "Mo": -0.74}, "mean_basin_volumes_Å3": {"Ti": 9.9, "V": 11.0, "Mo": 18.5}}, "structure": {"cell": {"a": 4.347, "c": 6.18}, "sites": [["Ti", "1a", 0, 0, 0], ["V", "1b", 0, 0, 0.5], ["V", "1c", 0.5, 0.5, 0], ["V", "1d", 0.5, 0.5, 0.5], ["Mo", "4i", 0, 0.5, 0.2546]], "relaxed_in": "r²SCAN", "starting_structure": "a calculated one from the Alexandria database"}, "ground_state": {"method": "r²SCAN", "program": "our DFT code", "energy_above_hull_meV_per_atom": 40, "magnetic_order": "none"}, "run_times": {"this_property": ["Our DFT code, r²SCAN single point with Bader charges (8 atoms, 720 k-points): 23 s on 4 vCPUs (AMD EPYC)."]}}